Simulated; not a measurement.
{"step": "AlH(CH3)2Br* → AlH(CH3)Br* + CH3*", "face": "γ-TiAl(110)", "about": "Part of a network of reactions for the thermal atomic layer deposition of TiAl on itself. The slab was cut from the crystal at rev-vdW-DF2's lattice (a = 2.808, c = 4.064 Å), and is 8.4 Å thick, with its lowest 57% of atoms held and Al outermost. Its indices are those of the usual four-atom cell, whose a is √2 times that one. In rev-vdW-DF2 it had the lowest surface energy, by only 1 to 3%, of 8 endings of 5 low-index faces that aren't polar, each in its smallest cell, at chemical potentials midway between those of the film's equilibria with its two neighbouring solids. In rev-vdW-DF2's tests of this slab with Cl, CO and an adatom, a finer k-mesh than the energies' moved an energy of adsorption by up to 0.02 eV (1.3%), a wider cell (where the site was the same) by 0.02 eV (1.4%), and more held layers by 0.09 eV (6.0%), where the percentages are of those energies' mean size. The film is taken to be this form of the crystal, though it may grow in another, or be amorphous. The clean slab has no moment in rev-vdW-DF2, but r²SCAN+rVV10 has a magnetic state that is 5 meV an atom lower, which isn't used.", "method": "Plane-wave PAW DFT in our DFT code. rev-vdW-DF2 made the structures and vibrations, from starts that learned potentials proposed, and r²SCAN+rVV10, optB88-vdW and RPBE are single points on those structures. optB88-vdW is close kin to rev-vdW-DF2, so their agreement shows little, and RPBE has no dispersion, so it binds large fragments too weakly. A star marks what is adsorbed. Each fragment is alone in its cell on a clean face, where a film that grows is crowded and rough. Energies are electronic, with no zero-point energy unless they say so. The slab is Al48Ti36, with its lowest 48 atoms held, in a cell of 1.37 nm² by 25 Å, with a dipole correction. Its k-mesh is 2×2 shifted for structures and 3×3 for energies, which are extrapolated from a Gaussian smearing of 0.2 eV. Each energy had a search for lower electronic states. rev-vdW-DF2's also tested for a magnet, and the other methods have spin only where it found one. Wavenumbers are with the slab held still, so by the reduced mass the stretch of a bond to one of its atoms is too low, by up to about half where that atom is much the lighter. Reactants and products are each at their lowest found, and apart, from runs that aren't among those timed here. Atoms count as bonded within 1.22 times the sum of their covalent radii plus 0.1 Å, and hollows of different stacking aren't told apart.", "search": "The learned potential PET-MAD began 18 scans and 40 guesses with the bonds half made, and refined the lowest, which it also tried at 24 other places. Another learned potential climbed from 32 copies of the lowest tops. DFT tried 3 of the lowest paths, and a lower one may exist. Moves between sites and conformers are taken to be faster than the step. One calculator jumped between all these structures, which is the likely cause of any warning on its trajectory's energy.", "known_errors": ["Against 15 barriers of small molecules on Ru, Rh, Ir and NiAl, derived from measurements (three are those of functionals that match molecular beams, one of them RPBE), the mean absolute error was 0.41 eV (46% of the mean size) in rev-vdW-DF2, 0.50 (55%) in r²SCAN+rVV10, 0.35 (39%) in optB88-vdW and 0.16 (18%) in RPBE. On average rev-vdW-DF2 put the 7 from the gas 0.56 eV (77%) too low, the 5 splittings on the surface 0.29 eV (31%) too low and the 3 recombinations 0.28 eV (22%) too high. In rev-vdW-DF2, 29 differences between them of over 0.2 eV (0.87 on average) were 58% off, and 86% had the right sign. So rev-vdW-DF2 missed our pass mark (0.2 eV and 25%, with differences under 50% off and 85% right in sign). RPBE met it. Trends between faces are barely tested. No measured case had a halogen, a precursor or a large ligand, or was on Mo or a silicide.", "In all 26 whole reactions that were checked against tabulated enthalpies (of metal halides, carbonyls and RuO₄), all four methods put the way from the gaseous precursor to the film too far uphill, by a mean 1.6 to 1.9 eV a molecule (47% to 57% of the mean size). Their spread doesn't show this error, and how it's shared among the steps is unknown.", "A random 162 steps were searched again on PET-MAD alone, about three times as hard and from another seed. In rev-vdW-DF2 its top was over 0.1 eV lower (about 14% of a typical barrier) in 24, and that much higher in 11. Only 10 of the lower ones were converged saddles that lead to the products, and those were at most 0.5 eV lower.", "As a test of the program alone, VASP made r²SCAN+rVV10 single points on the same structures for 1099 steps of smaller fragments without spin. Its barriers differed from our DFT code's by a mean 0.004 eV (0.6% of their mean size), and by at most 0.03."], "outcome": "The top is a saddle that was converged on DFT's forces, with a negative curvature along its mode. DFT relaxations from its two sides gave the structures before and after it. Those could stop at 0.05 eV/Å, so either may be a shelf and no true minimum.", "top_above_the_reactants_eV": {"r²SCAN+rVV10": 0.4, "optB88-vdW": 0.26, "RPBE": 0.3}, "reaction_energy_eV": {"rev-vdW-DF2": 0.02, "r²SCAN+rVV10": 0.15, "optB88-vdW": -0.08, "RPBE": -0.28, "range": "0.43 eV, 325% of their mean size (0.23 eV without RPBE)", "signs": "differ"}, "rates": {"about": "By transition-state theory, at kT/h over the highest in free energy of the top and the two sides, with no tunnelling, diffusion or count of equivalent paths. Where two fragments meet, a constant is per site, and is to be multiplied by both coverages. The adsorbate's atoms vibrate harmonically on a rigid slab, with imaginary modes and those under 50 cm⁻¹ raised to that, which understates the entropy of what is loosely bound.", "°C": [200, 300, 400], "forward": {"rev-vdW-DF2_zero_point_change_to_the_top_eV": 0.03, "rev-vdW-DF2_prefactor_over_the_top_at_300_°C_per_s": "9.5e+12", "log10_rate_constant_per_s": {"rev-vdW-DF2": [9.3, 10.0, 10.4], "r²SCAN+rVV10": [8.4, 9.2, 9.7], "optB88-vdW": [9.9, 10.4, 10.8], "RPBE": [9.4, 10.0, 10.5], "range": [1.5, 1.2, 1.1], "range_without_RPBE": [1.5, 1.2, 1.1]}}, "backward": {"rev-vdW-DF2_zero_point_change_to_the_top_eV": 0.03, "rev-vdW-DF2_prefactor_over_the_top_at_300_°C_per_s": "4.3e+11", "log10_rate_constant_per_s": {"rev-vdW-DF2": [8.2, 8.8, 9.2], "r²SCAN+rVV10": [8.6, 9.1, 9.5], "optB88-vdW": [7.7, 8.4, 8.8], "RPBE": [5.0, 6.2, 7.0], "range": [3.6, 2.9, 2.5], "range_without_RPBE": [0.9, 0.7, 0.7]}}}, "in_rev-vdW-DF2": {"apart": {"AlH(CH3)2Br*": "Al to 4 Al and 1 Ti; C to 1 Al (×2); H to 2 Ti", "AlH(CH3)Br*": "Al to 4 Al and 1 Ti; Br to 1 Al; H to 1 Al", "CH3*": "C to 1 Al"}, "along_the_path": {"before": {"eV_against_the_top_on_the_structures_mesh": -0.07, "parting_Al1–C7_Å": 2.16, "bonded": "Al to 2 Al and 1 Ti; Br to 1 Al; C to 1 Al; H to 2 Al and 1 Ti"}, "top": {"eV_against_the_top_on_the_structures_mesh": 0.0, "parting_Al1–C7_Å": 2.61, "bonded": "Al to 3 Al and 1 Ti; Br to 1 Al; C to 1 Al; H to 2 Al and 1 Ti"}, "after": {"eV_against_the_top_on_the_structures_mesh": -0.76, "parting_Al1–C7_Å": 3.43, "bonded": "Al to 2 Al and 1 Ti; Br to 1 Al; C to 1 Al; H to 1 Al and 2 Ti"}}, "at_the_top": {"bonds_to_the_slab_Å": {"Al1–Ti(s)": [2.8], "Al1–Al(s)": [2.85, 2.91, 3.07], "Br2–Al(s)": [2.58], "C7–Al(s)": [2.06], "H11–Ti(s)": [1.81], "H11–Al(s)": [1.85, 1.93]}, "own_bonds_Å": {"Al1–Br2": 2.57, "Al1–C3": 1.97, "Al1–H11": 1.79}, "bader_charge_e": -1.71, "bader_charges_e": {"Al1": 1.65, "Br2": -0.8, "C3": -0.7, "C7": -0.8}, "work_function_eV": {"clean": 4.29, "with_it": 4.37}, "d_band_centre_of_the_bonded_atoms_when_clean_eV": 1.13, "largest_move_of_a_slab_atom_Å": 0.35, "wavenumbers_cm-1": "115i 41 57 77 100 110 136 145 169 200 208 228 416 556 603 642 651 658 811 1062 1169 1179 1388 1391 1397 1405 1481 2899 2927 2968 3003 3012 3022", "structure_Å": "Al1 0.00 0.00 1.59; Br2 1.34 1.98 2.53; C3 -0.97 -0.60 3.20; H4 -0.32 -0.55 4.08; H5 -1.34 -1.63 3.10; H6 -1.84 0.06 3.38; C7 2.07 -1.42 2.31; H8 1.34 -2.17 2.64; H9 2.10 -0.59 3.04; H10 3.06 -1.90 2.41; H11 1.16 0.34 0.27; Ti(s) 0.09 0.28 -1.19; Al(s) -2.00 1.69 0.00; Al(s) 2.28 -1.23 0.27; Al(s) -2.05 -1.13 -0.03; Al(s) 2.23 1.85 0.11"}}, "notes": ["Past the top further bonds part, to give Al(CH3)Br* + CH3* + H*, so the path doesn't end at the equation's products, and any backward rate follows only from detailed balance."], "doubts": ["Some of these results are doubtful; see the notes after them."], "notes_on_the_results": {"doubts": ["AlH(CH3)2Br* is 0.21 eV higher in rev-vdW-DF2 in the lowest pose found with no bond past the usual limit."]}, "run_times": ["a search for a fragment's poses with the learned potential PET-MAD (95 atoms): 565 s on 16 vCPUs (AMD EPYC).", "a search for a step's saddles with the learned potential PET-MAD (95 atoms): 1,125 s on 16 vCPUs (Intel Xeon).", "rev-vdW-DF2 search for a saddle and its ends in our DFT code, with the learned potential PET-MAD choosing the steps, 2 runs (95 atoms): 687 to 855 s each on 16 vCPUs (AMD EPYC, Intel Xeon).", "rev-vdW-DF2 relaxation of a slab in our DFT code (84 atoms): 24 s on 16 vCPUs (AMD EPYC).", "rev-vdW-DF2 single point on a slab in our DFT code, with a search for lower electronic states, 3 runs (84 to 95 atoms): 22 to 304 s each on 16 vCPUs (AMD EPYC).", "r²SCAN+rVV10 single point on a slab in our DFT code, with a search for lower electronic states, 2 runs (84 to 95 atoms): 85 to 273 s each on 16 vCPUs (AMD EPYC, Intel Xeon).", "optB88-vdW single point on a slab in our DFT code, with a search for lower electronic states, 2 runs (84 to 95 atoms): 35 to 114 s each on 16 vCPUs (AMD EPYC, Intel Xeon).", "RPBE single point on a slab in our DFT code, with a search for lower electronic states, 2 runs (84 to 95 atoms): 26 to 69 s each on 16 vCPUs (AMD EPYC, Intel Xeon).", "searches for saddles and their ends with a learned potential, and not DFT (95 atoms): 31 s on one shared H100.", "rev-vdW-DF2 force constants of an adsorbate by finite differences in our DFT code, 2 runs (95 atoms): 404 to 847 s each on 16 vCPUs (AMD EPYC, Intel Xeon)."]}